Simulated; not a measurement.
{"formula": "SiTe", "space_group": "C2", "property": "electronic permittivity and Born charges", "method": {"name": "HSE06 perturbation theory, with the ions held, on the structure from r²SCAN+rVV10", "program": "dft", "known_error": "In our tests of HSE06 on 19 crystals without moments, the electronic permittivity was typically 2% from the measured one, and at worst 35% too low."}, "notes": ["The indices and the reflectance, at normal incidence, hold well below the gap and above the vibrations, and the polarisability is by Clausius and Mossotti's relation. A single permittivity is a mean over directions, and the single index and the reflectance follow from the mean electronic permittivity. The principal indices are listed lowest first, and the birefringence is their spread.", "Tensors have x along a and y in the plane of a and b, and a Born tensor is that of the atom at its site's listed position, with a row for each direction of the field.", "The structure's stability wasn't tested in HSE06.", "The values leave out spin–orbit coupling.", "The remaining notes are on the crystal's structure and ground state.", "Without spin–orbit coupling, a narrow gap in r²SCAN+rVV10 of a compound of Sb, Te, Hg or Tl can be too wide as well as too narrow."], "caution": "Some of these results are doubtful; see the notes after them.", "structure": {"cell": {"a": 8.525, "b": 4.097, "c": 7.482, "beta": 109.34}, "sites": [["Si", "4c", 0.1798, 0, 0.4995], ["Te", "4c", 0.0826, 0.9346, 0.7833]], "relaxed_in": "r²SCAN+rVV10", "starting_structure": "a calculated one from the Alexandria database"}, "values": {"electronic_permittivity": 8.92, "refractive_index": 2.99, "principal_refractive_indices": [2.643, 3.14, 3.148], "birefringence": 0.505, "reflectance_below_the_gap": 0.248, "electronic_polarisability_Å3_per_formula_unit": 10.7, "electronic_permittivity_tensor": [[9.91, 0, -0.01], [0, 9.86, 0], [-0.01, 0, 6.99]], "born_charges_e": [{"site": "Si", "mean": 1.18, "tensor": [[2.08, 0.92, -0.01], [0.53, 0.8, 0], [-0.01, -0.04, 0.65]]}, {"site": "Te", "mean": -1.18, "tensor": [[-2.08, -0.06, 0.01], [-0.05, -0.8, 0.18], [0.01, -0.02, -0.65]]}]}, "ground_state": {"method": "r²SCAN+rVV10", "program": "dft", "energy_above_hull_meV_per_atom": 112, "magnetic_order": "none"}, "notes_on_the_results": {"notes": ["Those differ slightly, which adds to the error of any difference between the runs, and can by itself fail a check.", "The field's first k-mesh was too coarse, so HSE06's response is from a finer one.", "Light that passes straight through the layers has indices of 3.140 and 3.148, which differ by 0.008.", "Where the gap without exact exchange is narrow or closed, as it is here, HSE06's electronic permittivity can be far off.", "The remaining notes are on the crystal's structure and ground state.", "Another structure of this formula, one from Alexandria in space group Cmc2_1, lies 54 meV per atom below the crystal."]}, "run_times": {"this_property": ["HSE06 single point (4 atoms, 72 k-points): 8 s on 16 vCPUs (AMD EPYC).", "HSE06 DFPT permittivity and Born charges with their ground state (4 atoms, 72 k-points): 8.5 min on 16 vCPUs (AMD EPYC).", "r²SCAN DFPT permittivity and Born charges with their ground state (4 atoms, 72 k-points): 34 s on 4 vCPUs (AMD EPYC).", "r²SCAN DFPT permittivity and Born charges with their ground state (4 atoms, 192 k-points, 1,372-point k-mesh for the density and further k-points of its own for the field's response): 35 s on 16 vCPUs (AMD EPYC).", "HSE06 DFPT permittivity and Born charges with their ground state (4 atoms, 288 k-points, further k-points of its own for the field's response): 4.3 min on 32 vCPUs (Intel Xeon).", "Together these used 4.8 vCPU-hours."]}}